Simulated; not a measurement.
{"formula": "LaMnGe3", "space_group": "P6_3/mmc", "property": "optical response and colour of a metal", "method": {"name": "r²SCAN", "program": "dft", "known_error": "In our tests on 21 metals, its reflectance near 633 nm missed the measured one by 4 percentage points in the median, but by 19 to 28 in copper, TiN and AuAl₂, and in an earlier test by 38 in VN."}, "notes": ["The spectrum is that of independent particles, without local fields or spin–orbit coupling. The free electrons' damping isn't calculated, but taken as 0.1 eV. The transitions between bands are smeared by 0.1 eV, and their lifetimes, which would smooth peaks and dips, are left out.", "A reflectance is a flat surface's at normal incidence, and the colour is that of its mirror reflection in daylight. They and ε are means over polarisations. The film is free-standing and has that mean ε, and the sunlight is AM1.5G. The sphere is far smaller than the wavelength, and a value for a range is a mean over photon energy.", "These are the figures of the magnetic order that is given, and can change much with that order. The plasma energy and colour can be far off if the moments are false. r²SCAN misplaces the f levels of La, so the transitions from or to them are unreliable.", "The lowest plasmon is taken as the first energy at which ε₁ rises through zero with an ε₂ under 2, or under 5 if that zero is sharp. The strongest peak of energy loss can lie far higher. Over 8 eV ε₁ often grazes zero, so the plasmon can be many eV wide, and another zero could have counted. Its energy hasn't been tested against measurement.", "The remaining notes are on the crystal's structure and ground state.", "r²SCAN can give a metal moments that are too large, or that the real one lacks, and can choose the wrong order."], "caution": "The crystal's structure or ground state is in some doubt; see the notes after the results.", "values": {"unscreened_plasma_energy_of_free_electrons_eV": 3.63, "least_unscreened_plasma_energy_over_polarisations_eV": 3.1, "polarisation_of_plasmon_and_onset": "along c", "lowest_plasmon_eV": 15.7, "interband_onset_eV": null, "reflectance_percent": {"450 nm": 55, "550 nm": 53, "633 nm": 55, "650 nm": 55}, "permittivity_at_633_nm": {"ε1": 3.0, "ε2": 24}, "interband_ε2": {"0.5 eV": 42, "0.75 eV": 39, "1 eV": 43, "1.25 eV": 35, "1.5 eV": 26, "2 eV": 23, "3 eV": 18, "5 eV": 9.8}, "colour_CIELAB": {"L*": 78, "a*": 2, "b*": -1, "C*": 2}, "sunlight_absorbed_by_an_opaque_piece_percent": 42, "daylight_through_a_10_nm_film_percent": 21, "width_of_hyperbolic_range_eV": 0.0, "absorption_of_a_small_sphere_in_water_um2_per_um3": {"400 to 700 nm": 12, "700 to 1350 nm": 5.0}, "mean_interband_ε2_from_800_to_2500_nm": 37}, "structure": {"cell": {"a": 6.235, "c": 5.969}, "sites": [["La", "2c", "1/3", "2/3", 0.25], ["Mn", "2a", 0, 0, 0], ["Ge", "6h", 0.8041, 0.6082, 0.25]], "relaxed_in": "r²SCAN", "starting_structure": "a calculated one from the Alexandria database"}, "ground_state": {"method": "r²SCAN", "program": "dft", "energy_above_hull_meV_per_atom": 50, "magnetic_order": "ferromagnetic"}, "notes_on_the_results": {"notes": ["The free electrons' plasma energy is 3.63 eV (3.1 across c and 4.5 along c). The plasmon is given for light polarised along c, where the crystal conducts best. That polarisation's ε₁ first rises through zero at 1.17 eV, but with an ε₂ of 15 that is too damped to count as a plasmon. The lowest zero that is sharp, or has little loss, is the plasmon at 15.70 eV.", "Up to 8 eV, the mean ε₂ of the transitions between bands has a local peak of 47 at 0.9 eV. For light polarised along c, the ε₂ of the transitions between bands is already over 1 at 0.3 eV, the lowest energy that is looked at, so no onset is given. A clear window, in which it stays under 1 just above the plasmon, is looked for only where the plasmon lies under 5 eV.", "The absorption of a small sphere of it in water has no strong, clear peak between 0.5 and 5 eV, but rises to 56 μm² per μm³ by 5 eV. The sphere's plasmon needs ε₁ near −3.5 and a small ε₂.", "From 0.44 eV to 1.16 eV, ε₁ is negative for one polarisation and positive for another, and that is the widest of several such stretches. But to count as hyperbolic it has to be larger in size than ε₂ in both, and no such range is 0.05 eV wide. Within that stretch it comes nearest at 0.72 eV, where ε is 30 + 48i across c and −26 + 28i along c.", "The remaining notes are on the crystal's structure and ground state.", "Learned potentials relaxed some other structures of this formula and put them higher, and DFT didn't calculate them, so one may still be lower."]}, "run_times": {"this_property": ["r²SCAN single point with independent-particle optics (10 atoms, 576 k-points, 166 bands, k·p interpolation between the k-points, spin-polarised): 95 s on 16 vCPUs (AMD EPYC)."]}}